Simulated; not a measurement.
{"material": "amorphous SiO₂/largely crystalline HfO₂ with an oxide layer of 75% Be and 25% Ge", "family": "dipole layers between amorphous silica and largely crystalline hafnia", "design": {"dopant": "Be", "codopant": "Ge", "share": 25}, "added_cations_1e14_per_cm2": {"Be": 5.44, "Ge": 1.81}, "method": "Learned potentials made this structure. NEP89 quenched the two films, and PET-MAD relaxed them, and then, with every mass set to 25 u, melted the middle of the stack at 5000 K, held it at 3200 K for 4.5 ps, cooled it to 1400 K in 9 ps and then to 100 K, and relaxed it. r²SCAN at 500 eV (PAW, Γ point, dipole correction) then relaxed it for up to 12 steps, towards 0.12 eV/Å. Atoms tagged 0 stayed where the potentials put them, and those tagged 2 moved as one body. The undoped stacks' and crystalline oxides' values were calculated beforehand in the DFT code, with the same PAW files. A threshold shift is the vacuum step of a blank, which is the same stack with a layer of HfO₂, less this stack's.", "check_against_measurements": "This method missed its check: for six elements, differences between mean shifts were 0.32 V off, where 0.25 was allowed and predicting no change gives 0.44. That supports a large change's direction, and not its size. The other quantities are unchecked. No measured shift was compared for Be. No measured shift was compared for Ge.", "limits": "There is no silicon channel, gate metal or fixed charge, and the layer was put at the interface by hand. The potentials have no explicit long-range electrostatics. PET-MAD's energies favour large dipoles more than r²SCAN's do, so it probably exaggerates differences between layers. The slab's free faces can set its gap. The melt's height is fixed by an assumed volume for each oxide, which the added thickness mostly repeats.", "note": "This is one small glass. Its step scatters from glass to glass by 0.6 to 1.2 V, depending on the layer, so only the mean of many is a prediction. A state's shares are as the DFT code divides it among the atoms, and another division would give other shares.", "zero_of_the_shifts": "The blank only adds HfO₂ to HfO₂, which should shift nothing, yet its vacuum step lies 0.26 ± 0.05 V from that of the stack with no layer, for an unknown cause. So the zero of these shifts is unsure by about that much, and those from the blank were mostly more negative than the measured ones.", "threshold_shift_of_all_cells_V": {"mean": 0.095, "standard_error": 0.079, "cells": 124, "mean_from_the_stack_with_no_layer": 0.355}, "r2SCAN": {"vacuum_step_hafnia_less_silica_eV": -1.618, "slab_gap_eV": 4.146, "highest_filled_state_shares": {"O": 0.93, "Si": 0.05, "Hf": 0.0, "Be": 0.02, "Ge": 0.0}, "lowest_empty_state_shares": {"O": 0.39, "Si": 0.0, "Hf": 0.61, "Be": 0.0, "Ge": 0.0}, "threshold_shift_V": 0.516, "largest_force_left_eV_per_angstrom": 0.118, "dopants": {"Be": {"effective_coordination_number": 3.08, "oxygen_bond_angstrom": 1.57, "share_of_its_oxygens_on_Si": 0.38, "share_of_its_oxygens_on_Hf": 0.62}, "Ge": {"effective_coordination_number": 3.91, "oxygen_bond_angstrom": 1.752, "share_of_its_oxygens_on_Si": 0.5, "share_of_its_oxygens_on_Hf": 0.5}}, "Si_O_Si_bridges": 44, "oxygens_on_one_Si": 8, "O_O_bonds": 0}, "structure_from_the_learned_potentials": {"cell_angstrom": [10.5, 10.5, 28.0], "elements": "O Si O Si O O Si Si O Si O Si O O O O Si O O O O Si Si O O O Si O O O O O Si O O O O Si O O O O Si O O Si Si Si O O O Si O O Si O O O O O O Si Si O O O O O Si Si Si Si O O O O O Hf O Hf O Hf O O O O Hf O O O Hf O O O Hf Hf O O O O O Hf O O O Hf O O O O O Hf Hf Hf Hf Hf Hf O O Hf O O O O Hf Hf O Hf O O Hf O Hf O O O O Hf Hf Hf O O O O O O O O Be Be Ge Ge O Be O O Be Be O O Be O", "tags": "110001111000001110101000011001101010100010010100000011001001111111111100121211121111221212211211111221221222122112122122212212122222111122121211111111111111111111", "positions_angstrom": [[9.357, 8.29, 11.0], [5.964, 2.462, 11.107], [5.775, 4.204, 5.537], [0.482, 7.724, 6.181], [7.397, 4.171, 7.547], [2.767, 3.57, 9.894], [6.839, 10.16, 11.807], [4.382, 8.514, 11.657], [5.961, 3.724, 12.142], [7.151, 4.893, 6.1], [1.87, 5.605, 8.416], [2.647, 4.184, 8.426], [4.549, 8.046, 6.438], [10.038, 4.964, 7.412], [6.71, 2.655, 9.638], [6.732, 5.604, 10.785], [6.231, 6.737, 9.822], [0.224, 9.252, 5.636], [7.683, 7.484, 9.449], [6.677, 8.81, 7.551], [6.749, 1.275, 11.866], [1.114, 0.074, 6.089], [10.056, 5.0, 5.781], [2.691, 8.866, 8.342], [0.391, 0.531, 7.457], [9.744, 2.491, 12.096], [2.921, 2.042, 10.394], [0.072, 7.45, 7.756], [1.223, 1.496, 5.308], [10.073, 5.985, 9.848], [2.271, 4.132, 15.218], [8.544, 4.627, 5.276], [2.471, 9.834, 9.583], [0.797, 4.043, 5.3], [4.406, 1.97, 11.014], [3.434, 2.932, 5.592], [6.932, 9.877, 10.146], [5.918, 7.465, 7.07], [4.088, 4.281, 7.691], [10.306, 6.548, 5.298], [1.177, 8.022, 12.084], [8.363, 1.619, 7.642], [0.286, 5.98, 8.437], [10.395, 10.439, 12.15], [2.669, 10.062, 6.142], [6.787, 5.125, 12.36], [9.507, 0.617, 8.264], [7.537, 9.067, 8.897], [5.611, 6.534, 8.362], [2.092, 7.518, 6.129], [8.942, 9.605, 8.369], [4.738, 3.371, 6.494], [7.95, 9.638, 12.779], [9.863, 1.228, 9.777], [7.131, 2.637, 8.032], [1.788, 3.089, 7.554], [8.368, 4.745, 12.498], [5.706, 2.26, 7.265], [6.842, 6.506, 6.132], [3.6, 7.482, 12.655], [3.322, 9.425, 10.879], [0.028, 1.359, 11.268], [2.092, 6.935, 12.774], [5.151, 7.63, 10.565], [8.014, 2.767, 14.114], [0.936, 9.597, 9.996], [5.44, 9.491, 12.34], [2.826, 0.88, 9.246], [0.192, 9.03, 11.315], [9.097, 3.492, 13.176], [1.808, 2.898, 5.916], [3.081, 8.616, 6.776], [1.475, 6.72, 14.333], [2.07, 8.97, 22.72], [9.119, 5.347, 19.074], [5.57, 8.968, 22.716], [1.956, 7.974, 18.737], [0.24, 6.768, 18.468], [3.765, 8.427, 17.053], [3.821, 2.57, 22.282], [3.403, 3.102, 17.96], [4.084, 1.333, 18.573], [8.935, 0.227, 14.95], [5.012, 8.206, 14.941], [3.823, 4.04, 20.891], [7.322, 4.038, 20.9], [5.338, 4.101, 17.283], [2.079, 6.527, 22.664], [0.156, 5.327, 17.027], [0.32, 4.043, 20.903], [7.32, 2.566, 22.286], [7.326, 8.097, 15.628], [5.626, 0.074, 19.074], [9.07, 6.526, 22.671], [3.865, 6.897, 18.531], [0.149, 1.271, 18.605], [0.464, 7.93, 16.681], [7.496, 10.157, 17.198], [2.006, 5.45, 18.968], [2.074, 3.718, 22.712], [7.324, 1.313, 20.7], [5.781, 9.228, 16.58], [3.828, 6.568, 20.705], [0.313, 1.316, 20.705], [8.022, 2.251, 16.734], [5.573, 5.157, 21.188], [0.318, 9.288, 20.906], [7.323, 6.566, 20.709], [5.154, 2.982, 15.748], [3.819, 9.288, 20.899], [9.068, 3.717, 22.72], [9.142, 3.935, 17.508], [2.021, 4.307, 17.196], [3.822, 7.819, 22.292], [1.884, 9.352, 17.232], [0.32, 7.821, 22.299], [9.07, 5.158, 21.195], [2.134, 0.384, 18.842], [5.572, 1.274, 22.652], [7.32, 7.818, 22.296], [3.819, 1.313, 20.7], [5.828, 2.556, 18.502], [7.322, 9.285, 20.901], [5.572, 6.524, 22.665], [9.081, 9.032, 16.308], [0.319, 2.57, 22.29], [0.541, 2.865, 17.426], [5.571, 10.402, 21.182], [0.322, 6.569, 20.714], [9.068, 8.969, 22.724], [2.069, 10.405, 21.188], [5.568, 3.716, 22.712], [7.317, 6.531, 18.582], [9.971, 8.645, 14.487], [1.616, 1.748, 11.328], [5.838, 7.814, 18.143], [2.068, 1.278, 22.656], [9.069, 10.405, 21.189], [7.42, 1.187, 18.563], [2.073, 5.158, 21.19], [4.259, 0.493, 16.725], [9.066, 1.275, 22.663], [9.002, 2.616, 18.964], [5.476, 5.461, 19.084], [6.376, 6.209, 13.47], [6.157, 0.618, 15.124], [7.294, 4.981, 17.206], [2.203, 8.991, 15.211], [3.58, 8.34, 15.419], [9.188, 9.784, 13.658], [7.712, 1.429, 15.18], [1.303, 4.881, 14.049], [3.821, 5.566, 17.041], [5.014, 1.483, 15.708], [8.891, 7.739, 18.103], [10.258, 4.113, 14.153], [9.111, 7.071, 10.203], [0.844, 8.092, 15.024], [9.088, 0.096, 19.161], [1.924, 5.329, 12.439], [6.329, 7.412, 14.493], [0.15, 10.433, 17.102]]}, "structure_after_r2SCAN": {"cell_angstrom": [10.5, 10.5, 28.0], "elements": "O Si O Si O O Si Si O Si O Si O O O O Si O O O O Si Si O O O Si O O O O O Si O O O O Si O O O O Si O O Si Si Si O O O Si O O Si O O O O O O Si Si O O O O O Si Si Si Si O O O O O Hf O Hf O Hf O O O O Hf O O O Hf O O O Hf Hf O O O O O Hf O O O Hf O O O O O Hf Hf Hf Hf Hf Hf O O Hf O O O O Hf Hf O Hf O O Hf O Hf O O O O Hf Hf Hf O O O O O O O O Be Be Ge Ge O Be O O Be Be O O Be O", "tags": "110001111000001110101000011001101010100010010100000011001001111111111100121211121111221212211211111221221222122112122122212212122222111122121211111111111111111111", "positions_angstrom": [[9.408, 8.27, 10.971], [6.003, 2.424, 11.102], [5.775, 4.204, 5.537], [0.482, 7.724, 6.181], [7.397, 4.171, 7.547], [2.796, 3.553, 9.885], [6.892, 10.137, 11.824], [4.458, 8.484, 11.653], [6.015, 3.708, 12.104], [7.151, 4.893, 6.1], [1.87, 5.605, 8.416], [2.647, 4.184, 8.426], [4.549, 8.046, 6.438], [10.038, 4.964, 7.412], [6.737, 2.63, 9.634], [6.861, 5.539, 10.695], [6.296, 6.698, 9.797], [0.224, 9.252, 5.636], [7.722, 7.479, 9.417], [6.677, 8.81, 7.551], [6.793, 1.25, 11.873], [1.114, 0.074, 6.089], [10.056, 5.0, 5.781], [2.691, 8.866, 8.342], [0.391, 0.531, 7.457], [9.825, 2.39, 12.094], [2.972, 2.024, 10.374], [0.072, 7.45, 7.756], [1.223, 1.496, 5.308], [10.076, 5.959, 9.846], [2.423, 3.975, 15.091], [8.544, 4.627, 5.276], [2.538, 9.834, 9.583], [0.797, 4.043, 5.3], [4.445, 1.95, 11.014], [3.434, 2.932, 5.592], [6.945, 9.859, 10.158], [5.918, 7.465, 7.07], [4.088, 4.281, 7.691], [10.306, 6.548, 5.298], [1.252, 7.886, 11.969], [8.363, 1.619, 7.642], [0.286, 5.98, 8.437], [10.493, 10.352, 12.152], [2.669, 10.062, 6.142], [6.906, 5.067, 12.272], [9.507, 0.617, 8.264], [7.537, 9.067, 8.897], [5.611, 6.534, 8.362], [2.092, 7.518, 6.129], [8.942, 9.605, 8.369], [4.738, 3.371, 6.494], [8.031, 9.608, 12.762], [9.885, 1.189, 9.781], [7.131, 2.637, 8.032], [1.788, 3.089, 7.554], [8.466, 4.636, 12.429], [5.706, 2.26, 7.265], [6.842, 6.506, 6.132], [3.667, 7.447, 12.634], [3.419, 9.396, 10.847], [0.098, 1.272, 11.252], [2.182, 6.831, 12.686], [5.256, 7.572, 10.609], [8.123, 2.687, 14.104], [1.003, 9.602, 9.998], [5.494, 9.468, 12.357], [2.896, 0.871, 9.217], [0.27, 8.958, 11.284], [9.194, 3.409, 13.151], [1.808, 2.898, 5.916], [3.081, 8.616, 6.776], [1.575, 6.582, 14.24], [2.304, 8.736, 22.617], [9.344, 5.129, 18.975], [5.804, 8.734, 22.613], [2.167, 7.752, 18.652], [0.455, 6.556, 18.367], [3.962, 8.185, 16.961], [4.055, 2.337, 22.179], [3.611, 2.876, 17.878], [4.297, 1.113, 18.479], [9.13, 0.113, 14.897], [5.206, 8.086, 14.856], [4.057, 3.806, 20.788], [7.556, 3.805, 20.797], [5.567, 3.864, 17.203], [2.313, 6.293, 22.562], [0.389, 5.122, 16.936], [0.554, 3.809, 20.8], [7.554, 2.332, 22.184], [7.525, 7.928, 15.554], [5.843, -0.16, 18.964], [9.304, 6.292, 22.568], [4.077, 6.654, 18.427], [0.378, 1.06, 18.507], [0.658, 7.742, 16.592], [7.702, 9.959, 17.129], [2.243, 5.225, 18.859], [2.308, 3.485, 22.609], [7.558, 1.08, 20.598], [5.978, 9.04, 16.53], [4.063, 6.334, 20.603], [0.547, 1.083, 20.602], [8.2, 2.065, 16.674], [5.807, 4.924, 21.085], [0.552, 9.055, 20.803], [7.557, 6.333, 20.606], [5.316, 2.749, 15.679], [4.053, 9.054, 20.796], [9.302, 3.484, 22.617], [9.375, 3.722, 17.417], [2.248, 4.088, 17.084], [4.056, 7.586, 22.19], [2.099, 9.141, 17.15], [0.554, 7.588, 22.197], [9.304, 4.925, 21.093], [2.358, 0.152, 18.758], [5.806, 1.041, 22.549], [7.554, 7.585, 22.193], [4.053, 1.08, 20.597], [6.031, 2.328, 18.436], [7.556, 9.052, 20.799], [5.806, 6.29, 22.563], [9.279, 8.862, 16.24], [0.553, 2.337, 22.187], [0.768, 2.657, 17.338], [5.805, 10.168, 21.08], [0.556, 6.335, 20.611], [9.302, 8.736, 22.621], [2.303, 10.172, 21.086], [5.802, 3.482, 22.61], [7.536, 6.308, 18.478], [10.137, 8.52, 14.408], [1.679, 1.686, 11.305], [6.046, 7.582, 18.058], [2.303, 1.045, 22.554], [9.303, 10.172, 21.087], [7.641, 0.982, 18.476], [2.307, 4.925, 21.087], [4.435, 0.264, 16.637], [9.3, 1.042, 22.56], [9.237, 2.405, 18.873], [5.702, 5.226, 18.987], [6.534, 6.186, 13.348], [6.348, 0.425, 15.054], [7.517, 4.762, 17.112], [2.391, 8.814, 15.124], [3.776, 8.185, 15.322], [9.313, 9.683, 13.612], [7.871, 1.282, 15.102], [1.441, 4.754, 13.953], [4.056, 5.33, 16.936], [5.178, 1.253, 15.612], [9.098, 7.521, 18.01], [10.368, 4.05, 14.096], [9.126, 7.054, 10.187], [1.008, 7.952, 14.952], [9.316, -0.118, 19.059], [2.064, 5.222, 12.344], [6.523, 7.327, 14.405], [0.374, 10.24, 17.007]]}, "run_times": ["melt and quench of 2 cells with the learned potential PET-MAD, 64 runs (162 atoms): 2,275 to 5,627 s each on 4 vCPUs (AMD EPYC, Intel Xeon).", "r²SCAN relaxation, 128 runs (162 atoms): 109 to 960 s each on 16 vCPUs (AMD EPYC, Intel Xeon).", "HSE06 single point, 4 runs (162 atoms): 334 to 816 s each on 16 vCPUs (AMD EPYC, Intel Xeon)."]}